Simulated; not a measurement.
{"formula": "BaLa2In2S7", "space_group": "Pbam", "property": "relaxed structure and ground state", "method": {"name": "r²SCAN+D3", "program": "dft", "in_general": "The crystal is relaxed with density functional theory in a plane-wave PAW code, using r²SCAN+D3, with spin. That is r²SCAN, a meta-GGA functional, with the D3(BJ) correction for dispersion forces. DFT starts from a learned potential's guess (PET-MAD or PET-OMat) where that lies near the starting structure, and from the starting structure too where the guess goes far. A few collinear magnetic orders are tried wherever a moment survives, and the relaxation keeps the starting symmetry unless such an order lowers it. All this is at 0 K, for perfectly ordered crystals, without zero-point energy, spin–orbit coupling or a Hubbard U. D3 adds an attraction between pairs of atoms, whose strength goes by their elements and their numbers of neighbours. It is used with Becke–Johnson damping and without its three-body term. D4 has one, but its pair terms differ too, since they depend on charges and have other fitted numbers. In the binding between layers, chains or molecules, that difference outweighed the triples in about half of 38 crystals that we compared. For some elements the pairs' strength can change abruptly with the number of neighbours, which put steps of up to 75 meV per atom in the energies of their measured crystals as we scaled the cells. Such steps turned up with Cr, Mn, Fe, Co, Ni, Ge, Mo, Tc, Ru, Pd, In, Sn, W, Re, Tl and Pb, though seldom with some of them."}, "notes": ["The dispersion term of r²SCAN+D3 can change abruptly with an atom's number of neighbours. As we scaled measured crystals' cells, this put steps of up to 5 meV per atom in the energies of some with In. We didn't check this crystal or its elements' references for such a step. One could make its cell and energy wrong."], "structure": {"cell": {"a": 11.592, "b": 12.414, "c": 4.072}, "sites": [["Ba", "2a", 0, 0, 0], ["La", "4g", 0.12, 0.355, 0], ["In", "4h", 0.2088, 0.6213, 0.5], ["S", "2d", 0, 0.5, 0.5], ["S", "4g", 0.1401, 0.7152, 0], ["S", "4h", 0.0848, 0.194, 0.5], ["S", "4h", 0.2127, 0.9365, 0.5]], "relaxed_in": "r²SCAN+D3", "starting_structure": "a calculated one from the Open Quantum Materials Database", "before_relaxation": {"space_group": "Pbam", "cell": {"a": 11.69, "b": 12.489, "c": 4.09}, "sites": [["Ba", "2a", 0, 0, 0], ["La", "4g", 0.1188, 0.3562, 0], ["In", "4h", 0.2098, 0.622, 0.5], ["S", "2d", 0, 0.5, 0.5], ["S", "4g", 0.1402, 0.7166, 0], ["S", "4h", 0.0841, 0.1959, 0.5], ["S", "4h", 0.2139, 0.9366, 0.5]]}}, "values": {"volume_Å3_per_atom": 24.42, "density_g_per_cm3": 4.93, "formation_energy_eV_per_atom": -1.863, "band_gap_eV": 1.74, "least_direct_gap_eV": 1.74, "magnetic_order": "none"}, "notes_on_the_results": {"notes": ["Relaxed BaLa₂In₂S₇: space group Pbam, 24 atoms in the primitive cell, 24.42 Å³ per atom, 4.93 g/cm³", "Neighbours: Ba has 10 S (4 at 3.29, 4 at 3.30 and 2 at 3.89 Å). La has 8 S at 2.88 to 3.28 Å. In has 5 S at 2.47 to 2.85 Å. S1 has 2 In at 2.85 Å and 4 La at 3.05 Å. S2 has 2 In at 2.48 Å (111° apart), 2 La at 3.14 and 3.28 Å and 1 Ba at 3.89 Å. S3 and S4 have 1 In at 2.47 to 2.56 Å, 2 La at 2.88 to 2.99 Å and 2 Ba at 3.29 to 3.30 Å.", "Formation energy: −1.863 eV per atom, from bcc Ba (space group Im-3m), double hcp La (space group P6_3/mmc), fcc In (space group Fm-3m, not its usual form) and orthorhombic S₈ (space group Fddd).", "Magnetism: no moments survive from a start with parallel spins.", "Band gap (r²SCAN+D3): 1.74 eV, direct, at Γ."]}, "run_times": {"this_calculation": ["The learned potential PET-MAD, first guess at the structure, which DFT may not use (24 atoms): 12 s on 4 vCPUs (AMD EPYC).", "r²SCAN+D3 single point (24 atoms, 20 k-points, spin-polarised): 37 s on 4 vCPUs (Intel Xeon).", "r²SCAN+D3 single point (24 atoms, 84 k-points): 13 s on 16 vCPUs (AMD EPYC).", "r²SCAN+D3 relaxation (24 atoms, 20 k-points, 7 steps): 13 s on 16 vCPUs (Intel Xeon).", "r²SCAN+D3 single point with band energies (24 atoms, 20 k-points, bands at 54 k-points): 18 s on 16 vCPUs (Intel Xeon).", "r²SCAN+D3 single point with band energies (24 atoms, 20 k-points, bands at 4 k-points): 26 s on 4 vCPUs (Intel Xeon).", "s-dftd3, D3 dispersion energies at several volumes (24 atoms): 1 s on 4 vCPUs (AMD EPYC).", "Together these used 17 vCPU-minutes."]}}